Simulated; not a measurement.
{"formula": "Ti8CrBi2", "space_group": "Immm", "property": "relaxed structure and formation energy", "method": {"name": "r²SCAN", "program": "dft", "known_error": "On magnetic metals in our tests, it missed measured formation enthalpies by 0.08 eV per atom and volumes by 2% on average. Its competing phases and elements may have used any of our builds. Put on one zero, their energies agreed within 0.13 meV per atom in nine of ten, but about one magnetic run in fifty ended in another state."}, "notes": ["A learned potential took the relaxation's first steps, and DFT finished it. No distortion of lower symmetry was looked for, except any that an order of spins or orbitals brings, so the crystal may be unstable against one.", "The values with spin–orbit coupling rest on a further run, with no atom moved and the spins started along c. All the others leave it out. In our tests on four compounds of Pb, formation energies lay 0.12 eV per atom below measured enthalpies on average without the coupling, and 0.03 below with it.", "The hull is built from a list of measured and predicted phases of these elements, in the same method. Most of those were relaxed by a learned potential and then loosely by DFT, which in a few left the potential's cell as it was.", "In our tests the cohesive energies of 22 transition metals missed by 0.4 eV per atom on average, and a compound carries its elements' errors in proportion.", "Without spin–orbit coupling, which lowers free atoms of Tl, Pb, Bi and Po, the cohesive energy is too high.", "The states at the Fermi level are averaged over about 0.1 eV.", "A label such as Ti1 counts that element's sites, in the structure's order.", "Our list of phases has no other structure of this formula, so none was compared.", "r²SCAN puts the magnetic metals Cr, Fe and Co too low in energy beside many of their compounds, so one that has been made can seem unstable, most of all where that element is among its competing phases. In our tests, the formation energies of CoSb, Co₂P, Zr₂Co, HfCo₂, FeGe, FeSi and Cr₃Si lay about 0.1 to 0.2 eV per atom above measured ones, but those of Pt's alloys with Cr or Fe (CrPt₃, FePt, FePt₃ and Fe₃Pt) lay about as far below.", "r²SCAN can give a metal moments that are too large, or that the real one lacks, and can choose the wrong order."], "structure": {"cell": {"a": 4.782, "b": 6.232, "c": 13.398}, "sites": [["Ti", "4g", 0, 0.2546, 0], ["Ti", "4i", 0, 0, 0.1649], ["Ti", "8l", 0, 0.2352, 0.3804], ["Cr", "2b", 0, 0.5, 0.5], ["Bi", "4j", 0.5, 0, 0.3085]], "relaxed_in": "r²SCAN", "before_relaxation": {"source": "a calculated one from the Alexandria database", "space_group": "Immm", "cell": {"a": 4.745, "b": 6.248, "c": 13.473}, "sites": [["Ti", "4g", 0, 0.2553, 0], ["Ti", "4i", 0, 0, 0.1656], ["Ti", "8l", 0, 0.2383, 0.3759], ["Cr", "2b", 0, 0.5, 0.5], ["Bi", "4j", 0.5, 0, 0.3099]]}}, "values": {"formation_energy_eV_per_atom": -0.052, "energy_above_hull_meV_per_atom": 91, "cohesive_energy_eV_per_atom": 4.19, "band_gap_eV": 0.0, "states_at_fermi_level_per_eV_per_atom": 0.66, "unenhanced_sommerfeld_coefficient_mJ_per_K2_per_mol_of_atoms": 1.56, "density_g_per_cm3": 7.09, "volume_Å3_per_atom": 18.15, "magnetic_order": "antiferromagnetic", "kind_of_order_is_decided_in_this_method": true, "net_moment_μB_per_formula_unit": 0.0, "formation_energy_with_spin_orbit_eV_per_atom": -0.029, "band_gap_with_spin_orbit_eV": 0.0, "states_at_fermi_level_with_spin_orbit_per_eV_per_atom": 0.66, "dimensions_of_bonding": 3, "is_polar": false, "nearest_neighbours_Å": {"Ti–Cr": 2.3, "Ti–Ti": 2.72, "Ti–Bi": 2.97}, "neighbours": {"Ti1": "8 Ti at 2.72 to 3.17 Å, 2 Cr at 2.87 Å and 2 Bi at 2.99 Å", "Ti2": "8 Ti (2 at 2.72, 4 at 2.97 and 2 at 3.24 Å), 4 Bi (2 at 3.07 and 2 at 3.14 Å) and 2 Cr at 3.26 Å", "Ti3": "1 Cr at 2.30 Å, 8 Ti at 2.88 to 3.30 Å and 3 Bi (2 at 2.97 and 1 at 3.02 Å) [distorted anticuboctahedron]", "Cr": "12 Ti (4 at 2.30, 4 at 2.87 and 4 at 3.26 Å)", "Bi": "12 Ti at 2.97 to 3.14 Å [anticuboctahedron]"}, "lowest_mixture_of_other_formulas": [{"formula": "Ti4CrBi2", "space_group": "I4/mcm", "share_of_atoms": 0.636, "formation_energy_eV_per_atom": -0.225, "structure_is_from": "the Materials Project"}, {"formula": "Ti", "share_of_atoms": 0.364}], "energy_above_that_mixture_meV_per_atom": 91}, "notes_on_the_results": {"notes": ["The formation energy is relative to ω-Ti (lower in r²SCAN than its usual form), antiferromagnetic bcc Cr and rhombohedral Bi."]}, "run_times": {"relaxation_and_ground_state": ["The learned potential PET-OMat, first guess at the structure, which DFT may not use (11 atoms): 12 s on 4 vCPUs (AMD EPYC).", "r²SCAN single point, 2 runs (11 atoms): 16 s (48 k-points, spin-polarised) and 24 s (240 k-points, light settings) on 4 vCPUs (Intel Xeon).", "r²SCAN single point, 16 runs (spin-polarised): from 9 s (11 atoms, 240 k-points, light settings) to 66 s (22 atoms, 240 k-points) on 16 vCPUs, summing to 8.6 min.", "r²SCAN relaxation, 4 runs (spin-polarised): from 48 s (11 atoms, 192 k-points, 7 steps) to 2.6 min (22 atoms, 100 k-points, 7 steps) on 16 vCPUs (Intel Xeon), summing to 7.4 min.", "r²SCAN single point, 2 runs (11 atoms, 192 k-points, spin-polarised, light settings): 2.9 to 9.0 min each on 4 vCPUs (Intel Xeon).", "r²SCAN single point, 2 runs (11 atoms, spin-polarised, light settings): 2.4 min (240 k-points) and 2.7 min (256 k-points) on 16 vCPUs (Intel Xeon).", "r²SCAN single point with band energies (22 atoms, 240 k-points, bands at 138 k-points, spin-polarised): 53 s on 16 vCPUs (AMD EPYC).", "r²SCAN single point with density of states (22 atoms, 64 k-points, 512-point k-mesh for the density of states, spin-polarised): 38 s on 16 vCPUs (AMD EPYC).", "r²SCAN+SOC single point with density of states (22 atoms, 64 k-points, 512-point k-mesh for the density of states): 2.1 min on 16 vCPUs (AMD EPYC).", "Together these used 7.4 vCPU-hours."]}}